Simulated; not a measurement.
{"formula": "RbMnAs", "space_group": "P4/nmm", "property": "relaxed structure and formation energy", "method": {"name": "r²SCAN+rVV10", "program": "dft", "known_error": "On compounds with a large volume per atom in our tests, it missed measured formation enthalpies by 0.06 eV per atom and volumes by 1.7% on average. Its competing phases and elements may have used one too. Put on one zero, their energies agreed within 0.13 meV per atom in nine of ten, but about one magnetic run in fifty ended in another state."}, "notes": ["The hull is built from a list of measured and predicted phases of these elements, in the same method. Most of those were relaxed by a learned potential and then loosely by DFT, which in a few left the potential's cell as it was.", "In our tests the cohesive energies of 22 transition metals missed by 0.4 eV per atom on average, and a compound carries its elements' errors in proportion.", "Its gap is called direct or indirect in the zone of the magnetic cell, which is twice as large as the crystal's primitive cell and folds its bands.", "Without a U, the gap in r²SCAN+rVV10 of a compound with moments on an open d shell can be several times too narrow.", "r²SCAN+rVV10 can choose the wrong magnetic order, or give one to a crystal that really has none."], "values": {"formation_energy_eV_per_atom": -0.656, "energy_above_hull_meV_per_atom": 0, "cohesive_energy_eV_per_atom": 3.11, "band_gap_eV": 1.22, "gap_is_direct": true, "least_direct_gap_eV": 1.22, "density_g_per_cm3": 4.58, "volume_Å3_per_atom": 26.04, "magnetic_order": "antiferromagnetic", "kind_of_order_is_decided_in_this_method": true, "net_moment_μB_per_formula_unit": 0.0, "dimensions_of_bonding": 3, "is_polar": false, "nearest_neighbours_Å": {"Mn–As": 2.6, "Rb–As": 3.44}, "neighbours": {"Rb": "5 As (4 at 3.44 and 1 at 3.84 Å) and 4 Mn at 3.63 Å [1 more As at 4.30 Å]", "Mn": "4 As at 2.60 Å and 4 Mn at 3.10 Å [MnAs₄ tetrahedron, angles 107 to 115°]", "As": "4 Mn at 2.60 Å and 5 Rb (4 at 3.44 and 1 at 3.84 Å)"}, "shortest_distances_of_other_pairs_Å": {"Rb–Rb": 3.89}, "lowest_mixture_of_other_formulas": [{"formula": "RbMn2As2", "space_group": "I4/mmm", "share_of_atoms": 0.667, "formation_energy_eV_per_atom": -0.608, "structure_is_by_analogy": true}, {"formula": "Rb3As", "space_group": "P6_3/mmc", "share_of_atoms": 0.267, "formation_energy_eV_per_atom": -0.417, "structure_is_from": "the Materials Project"}, {"formula": "Mn", "share_of_atoms": 0.067}], "energy_above_that_mixture_meV_per_atom": -139}, "measured": ["Measured at an unlisted temperature: a = 4.400 Å and c = 8.064 Å (Schucht et al., Zeitschrift für anorganische und allgemeine Chemie 625, 31, 1999; COD 1521904). The relaxed volume is 0.1% larger. In the measured cell, the relaxed fractional coordinates put every atom within 0.13 Å of its measured place.", "The measured magnetic order is antiferromagnetic, with a magnetic cell doubled along c, by neutron diffraction (Schucht et al., Zeitschrift für anorganische und allgemeine Chemie, 1999).", "The measured ordered moment of its Mn atoms is 4.05 μB, at 10.6 K, by neutron diffraction (quoted by Beleanu et al., arXiv:1307.6404, 2013).", "The measured direction of the moments is along c, at 10.6 K, by neutron diffraction, on a powder (Schucht et al., Zeitschrift für anorganische und allgemeine Chemie, 1999).", "A real order can be non-collinear, or repeat over a longer distance than any of the few arrangements that are calculated.", "An ordered moment that is measured by neutrons includes the orbital part, and in an antiferromagnet is lowered by zero-point fluctuations of the spins, while a calculated one is the spin within a sphere.", "Measured: volume 26.02 Å³/atom (diffraction)."], "structure": {"origin_choice": 2, "cell": {"a": 4.381, "c": 8.14}, "sites": [["Rb", "2c", 0.25, 0.25, 0.3555], ["Mn", "2a", 0.75, 0.25, 0], ["As", "2c", 0.25, 0.25, 0.8271]], "relaxed_in": "r²SCAN+rVV10", "before_relaxation": {"source": "a measured one from the Crystallography Open Database", "space_group": "P4/nmm", "origin_choice": 2, "cell": {"a": 4.4, "c": 8.064}, "sites": [["Rb", "2c", 0.25, 0.25, 0.3566], ["Mn", "2a", 0.75, 0.25, 0], ["As", "2c", 0.25, 0.25, 0.8116]]}}, "notes_on_the_results": {"notes": ["DFT reaches this structure both by itself and after a learned potential has taken the relaxation's first steps. No distortion of lower symmetry was looked for, except any that an order of spins or orbitals brings, so the crystal may be unstable against one.", "Through its 4 As, Mn shares edges with 4 Mn, and corners with 4 Mn (Mn–As–Mn 115°). That count leaves out Rb.", "The strongest bonds, judged by their lengths, form a three-dimensional network, which would be layers without the Rb–As bonds of 3.84 Å or more.", "The formation energy is relative to bcc Rb, antiferromagnetic δ-Mn (lower in r²SCAN+rVV10 than its usual form) and grey As."]}, "run_times": {"relaxation_and_ground_state": ["r²SCAN+rVV10 single point, 15 runs (6 atoms, spin-polarised): from 9 s (75 k-points) to 23 s (294 k-points) on 4 vCPUs (AMD EPYC), summing to 3.9 min.", "r²SCAN+rVV10 single point, 18 runs (12 atoms, spin-polarised): from 5 s (144 k-points, light settings) to 22 s (128 k-points, light settings) on 16 vCPUs (AMD EPYC), summing to 3.1 min.", "r²SCAN+rVV10 relaxation, 7 runs (spin-polarised): from 7 s (6 atoms, 216 k-points, 2 steps) to 28 s (6 atoms, 196 k-points, 11 steps) on 16 vCPUs (AMD EPYC), summing to 1.9 min.", "r²SCAN+rVV10 relaxation, 2 runs (6 atoms, spin-polarised): 16 s (64 k-points, 2 steps) and 17 s (100 k-points, 5 steps) on 4 vCPUs (AMD EPYC).", "r²SCAN+rVV10 single point with band energies, 2 runs (12 atoms, 144 k-points, spin-polarised): 8 s (bands at 10 k-points) and 17 s (bands at 42 k-points) on 16 vCPUs (AMD EPYC).", "Together these used 1.7 vCPU-hours."]}}